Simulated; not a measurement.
{"formula": "Ag7TeSe3", "space_group": "Cm", "property": "relaxed structure and formation energy", "method": {"name": "r²SCAN", "program": "dft", "known_error": "On compounds other than oxides and halides in our tests, it missed measured formation enthalpies by 0.06 eV per atom and volumes by 1.6% on average. Its competing phases and elements may have used any of our builds. Put on one zero, their energies agreed within 0.13 meV per atom in nine of ten, but about one magnetic run in fifty ended in another state."}, "notes": ["A learned potential took the relaxation's first steps, and DFT finished it. No distortion of lower symmetry was looked for, except any that an order of spins or orbitals brings, so the crystal may be unstable against one.", "The values with spin–orbit coupling rest on a further run, with no atom moved. All the others leave it out.", "The hull is built from a list of measured and predicted phases of these elements, in the same method. Most of those were relaxed by a learned potential and then loosely by DFT, which in a few left the potential's cell as it was.", "In our tests the cohesive energies of 22 transition metals missed by 0.4 eV per atom on average, and a compound carries its elements' errors in proportion.", "The states at the Fermi level are averaged over about 0.1 eV.", "A label such as Ag1 counts that element's sites, in the structure's order.", "The formation energy is relative to fcc Ag, trigonal Te and trigonal Se.", "Our list of phases has no other structure of this formula, so none was compared."], "structure": {"cell": {"a": 9.327, "b": 9.379, "c": 7.387, "beta": 127.28}, "sites": [["Ag", "2a", 0, 0, 0], ["Ag", "2a", 0.2473, 0, 0.5063], ["Ag", "2a", 0.5164, 0, 0.2457], ["Ag", "4b", 0.021, 0.2156, 0.5061], ["Ag", "4b", 0.2878, 0.2668, 0.0036], ["Te", "2a", 0.6214, 0, 0.7047], ["Se", "2a", 0.1737, 0, 0.8066], ["Se", "4b", 0.16, 0.2475, 0.2523]], "relaxed_in": "r²SCAN", "before_relaxation": {"source": "a calculated one from the Alexandria database", "space_group": "Cm", "cell": {"a": 9.402, "b": 9.436, "c": 7.495, "beta": 127.43}, "sites": [["Ag", "2a", 0, 0, 0], ["Ag", "2a", 0.2502, 0, 0.5105], ["Ag", "2a", 0.5114, 0, 0.239], ["Ag", "4b", 0.0175, 0.2148, 0.5045], ["Ag", "4b", 0.2807, 0.2691, 0.0016], ["Te", "2a", 0.6205, 0, 0.6971], ["Se", "2a", 0.1727, 0, 0.8055], ["Se", "4b", 0.1566, 0.2466, 0.2507]]}}, "values": {"formation_energy_eV_per_atom": -0.063, "energy_above_hull_meV_per_atom": 59, "cohesive_energy_eV_per_atom": 2.78, "band_gap_eV": 0.0, "states_at_fermi_level_per_eV_per_atom": 0.52, "unenhanced_sommerfeld_coefficient_mJ_per_K2_per_mol_of_atoms": 1.21, "density_g_per_cm3": 7.23, "volume_Å3_per_atom": 23.37, "magnetic_order": "none", "formation_energy_with_spin_orbit_eV_per_atom": -0.06, "band_gap_with_spin_orbit_eV": 0.0, "states_at_fermi_level_with_spin_orbit_per_eV_per_atom": 0.51, "dimensions_of_bonding": 3, "is_polar": true, "nearest_neighbours_Å": {"Ag–Se": 2.69, "Ag–Te": 2.81}, "neighbours": {"Ag1 and Ag2": "3 Se at 2.69 to 2.78 Å, 1 Te at 2.81 to 2.85 Å and 3 Ag at 2.92 to 2.98 Å [AgSe₃Te, with angles of 96 to 117°]", "Ag3, Ag4 and Ag5": "3 Se at 2.69 to 2.87 Å, 1 Te at 2.81 to 2.91 Å and 4 Ag at 2.92 to 3.27 Å", "Te": "7 Ag at 2.81 to 2.91 Å", "Se1 and Se2": "7 Ag at 2.69 to 2.87 Å"}, "lowest_mixture_of_other_formulas": [{"formula": "Ag2Se", "space_group": "P2_12_12_1", "share_of_atoms": 0.818, "formation_energy_eV_per_atom": -0.132, "structure_is_from": "the Materials Project"}, {"formula": "Ag2Te", "space_group": "P2_1/c", "share_of_atoms": 0.136, "formation_energy_eV_per_atom": -0.103, "structure_is_from": "our own calculations"}, {"formula": "Te", "share_of_atoms": 0.045}], "energy_above_that_mixture_meV_per_atom": 59}, "notes_on_the_results": {"notes": ["Through their 1 Te and 3 Se, Ag1, Ag2, Ag4 and Ag5 each share edges with 5 Ag, and corners with 14 Ag (Ag–Se/Te–Ag 88 to 178°). Through its 1 Te and 3 Se, Ag3 shares edges with 4 Ag, and corners with 16 Ag (Ag–Te/Se–Ag 88 to 133°).", "The relaxed crystal is itself among the listed phases, one from Alexandria.", "No lower state came from starting with parallel spins."]}, "run_times": {"relaxation_and_ground_state": ["The learned potential PET-MAD, first guess at the structure, which DFT may not use (11 atoms): 11 s on 4 vCPUs (AMD EPYC).", "r²SCAN single point, 2 runs (11 atoms): 36 s (36 k-points, spin-polarised) and 41 s (128 k-points, light settings) on 4 vCPUs (Intel Xeon).", "r²SCAN single point, 3 runs (11 atoms): from 10 s to 30 s (both of those: 128 k-points, spin-polarised, light settings) on 16 vCPUs, summing to 58 s.", "r²SCAN relaxation (11 atoms, 144 k-points, 7 steps): 21 s on 16 vCPUs (AMD EPYC).", "r²SCAN single point with band energies (11 atoms, 180 k-points, bands at 242 k-points): 25 s on 16 vCPUs (AMD EPYC).", "r²SCAN single point with density of states (11 atoms, 75 k-points, 600-point k-mesh for the density of states): 21 s on 16 vCPUs (Intel Xeon).", "r²SCAN+SOC single point with density of states (11 atoms, 75 k-points, 600-point k-mesh for the density of states): 65 s on 16 vCPUs (AMD EPYC).", "Together these used 57 vCPU-minutes."]}}